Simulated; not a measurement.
{"property": "binding of a point defect to a dislocation", "host": "InP", "host_structure": "zinc-blende", "dislocation": "perfect screw dislocation", "burgers_vector": "1/2⟨110⟩, 4.18 Å long", "line": "⟨110⟩", "form": "glide set, reconstructed with a double period, which in r²SCAN lies 0.01 eV/Å above the lowest form found", "defect": "Ti in place of In", "series": ["Substitutes for In, and its vacancy, at the perfect screw dislocation (glide set) in InP, by defect", "Ti in place of In at the dislocations of InP, by dislocation"], "definition": "The defect's energy in the perfect crystal less that at its best place found at the core, each over the same cell without it, so that a positive value means attraction. The defect is defined by the atoms added and removed, and may take any shape. The main value has the Fermi level at the middle of each method's own gap, and on each side the charge that HSE06 makes stable there, among those found. The cores' own bands keep their filling.", "cell": "A periodic cell of 576 atoms, 16.7 Å long along the line, has two straight dislocations of opposite sign. Each lies 20 Å from the nearest other, and the cell was strained to cancel its mean stress, except along the line. They were begun undissociated, and the cell is too small for widely split partials. One dislocation takes the defect.", "method": "Plane-wave PAW DFT in our DFT code, at 0 K, with no vibrations or spin–orbit coupling. Every run has a cutoff of 330 eV (the middle of its fade, and below the program's default for many elements) and Gaussian smearing of 0.01 eV. r²SCAN relaxed the structures, at its own lattice. The values in HSE06 and a dielectric-dependent r²SCAN hybrid (10.3% exact exchange, which is 1/ε∞ in r²SCAN) are single points on those. Each supercell's energy follows our DFT code's search for lower electronic states, magnetic ones included. The reference is a perfect supercell of 576 atoms with the same length along the line. Forces are under 0.02 eV/Å, at the k-point (¼, ¼, ¼). Charged cells have Kumagai and Oba's correction, with r²SCAN's static permittivity (a mean of 12.7), and the two cells are aligned by the potential at the atoms farthest from the cores. A charge counts only where our own test finds its carriers bound to the defect, and not spread through the cell or along a core. A carrier that only a hybrid's own relaxation would trap is missed.", "search": "At the core the learned potential PET-MAD made 64 relaxations, from unlike sites and from random leaps. At each charge of the main search another learned potential relaxed 44 starts. DFT relaxed 16 structures: the lowest of those and some sites picked for their strain or bonding, and at other charges its own lowest. The perfect crystal was searched likewise, with 4 in DFT.", "known_errors": "This kind of calculation missed its small check against measurements. In Si, r²SCAN binds neutral O 44% and neutral B 90% more strongly than measured, and neutral Au 53% more weakly, though measurements average over sites. A weaker check of sites, mostly against images of nitride alloys, passed with 9 of 10: in eight cases in GaN, AlN and diamond (four from one experiment) r²SCAN puts the solute on the observed side of the core, as its size alone would, and in GaN it picks the dislocation that gathers more Al, but not the one that gathers more Mg. Binding energies in other hosts, and the charge levels, are unchecked. In 15 repeats, a cell with 1.8 times the atoms changed r²SCAN's binding by 0.025 eV (3%) on average, and by up to 0.08 eV (20%) for a charged dopant in GaAs. In 5, a longer line changed it by 0.016 eV (1%) on average. In 29 random cases, two searches from different seeds, one twice as wide and neither with exchanges of atoms, gave main values within 0.05 eV in 25. For a vacancy and an interstitial in SiC they differed by 0.6 and 0.7 eV (19 and 66%). In 6 cases the energy at some charge differed by over 0.1 eV, so the other charges and the levels are less sure. On 67 bindings in 14 semiconductors, r²SCAN in VASP differed by 0.024 eV (2%) on average, and at most by 0.18 eV (43%), for Cu in InP. That leaves out five in which VASP ended in another spin state, and those in which it gave no value. In 58 tests of r²SCAN, PBEsol and RPBE on small cells, these settings gave forces within 0.5% of those at 600 eV with the default cores.", "charge": {"at_the_core": 0, "in_the_perfect_crystal": 0}, "binding_energy_eV": {"r²SCAN": 0.3, "HSE06": 0.31, "dielectric-dependent r²SCAN hybrid": 0.31}, "agreement": "All find attraction. They span 0.01 eV, or 3% of their mean size.", "by_charge": {"+1": {"r²SCAN at the core": "4 P at 2.38–2.43 Å, 0.0 μB", "r²SCAN in the perfect crystal": "4 P at 2.41–2.42 Å, 0.0 μB", "binding_eV": {"r²SCAN": 0.31, "HSE06": 0.31}}, "0": {"r²SCAN at the core": "4 P at 2.49–2.54 Å, 1.0 μB", "r²SCAN in the perfect crystal": "4 P at 2.46 Å, 1.0 μB", "binding_eV": {"r²SCAN": 0.3, "HSE06": 0.31}}, "−1": {"r²SCAN at the core": "4 P at 2.52–2.56 Å, 2.0 μB, but not stable while the clean core is neutral, so the core itself may hold these carriers", "r²SCAN in the perfect crystal": "4 P at 2.49 Å, 2.0 μB, and metastable, as freeing carriers to a band gains 0.24 eV"}}, "charge_levels": {"about": "Transitions between the charges that count, in eV above the perfect crystal's valence edge, so with no shallow, hydrogen-like ones. HSE06 has only the charges that r²SCAN makes stable, or nearly so, in or near its gap, at the core or in the crystal. The core's are given only within the window in which the clean core stays neutral, as judged by the clean array's bands and by opening a bond to trap two carriers.", "r²SCAN": {"crystal's_gap": 1.03, "in_the_perfect_crystal": {"+1/0": 0.66}, "window": [0.25, 0.93], "at_the_core": {"+1/0": 0.67}, "binding_eV_with_the_Fermi_level_at_the_window's_ends": [0.31, 0.3]}, "HSE06": {"crystal's_gap": 1.36, "in_the_perfect_crystal": {"+1/0": 0.59}, "window": [0.55, 1.25], "at_the_core": {"+1/0": 0.59}, "binding_eV_with_the_Fermi_level_at_the_window's_ends": [0.31, 0.31]}}, "by_place": {"about": "r²SCAN's binding at each unlike place that it relaxed, with the charge 0 there and in the perfect crystal.", "columns": ["x from the core's middle (Å)", "y", "the clean site's volume (% over the crystal's)", "nearest atoms", "binding (eV)"], "rows": [[2.5, 0.8, 5.9, "4 P at 2.49–2.54 Å", 0.3], [0.2, -2.6, 6.1, "4 P at 2.48–2.55 Å", 0.28], [-4.7, 0.8, -0.1, "4 P at 2.43–2.48 Å", 0.25], [-2.4, 4.2, 0.0, "4 P at 2.43–2.48 Å", 0.23], [-4.8, 0.8, -2.7, "4 P at 2.42–2.49 Å", 0.19], [-2.4, 4.2, -2.5, "4 P at 2.42–2.48 Å", 0.17], [10.0, -9.5, 0.1, "4 P at 2.46 Å", 0.02, "between the dislocations"], [-1.4, 0.9, 11.0, "3 P + 1 In at 2.41–3.00 Å", -0.26]]}, "structures_in_r²SCAN": {"about": "Of the main states. Atoms are given in Å from the guest, with z along the line, and at the core y normal to {111}. The crystal's nearest neighbours are 2.56 Å apart. A Löwdin charge depends on its basis, and suits only a comparison of the two places.", "clean_core": {"period_ang": 8.35, "in_8.35_ang_of_line": {"rings_of_3_4_5_or_7_atoms": {"5": 4, "7": 8}, "atoms_without_their_four_usual_neighbours": {"In bonded to 1 In and 3 P": 2, "P bonded to 3 In and 1 P": 2}}, "shortest_and_longest_bonds_ang": {"In–P": [2.52, 2.69], "P–P": [2.26, 2.26], "In–In": [2.95, 2.95]}, "least_and_greatest_bond_angle_deg": [90, 128]}, "at_the_core": {"ang_from_the_core's_middle": 2.6, "clean_site's_Voronoi_volume_percent_over_the_crystal's": 5.9, "clean_site's_neighbours": {"P": 4}, "electron's_potential_energy_at_the_clean_site_over_the_far_atoms'_eV": -0.22, "nearest_atoms": "4 P at 2.49–2.54 Å", "ang_off_its_site": 0.12, "host_atoms_that_moved_over_0.3_bonds": 0, "Lowdin_charge_e": 0.95, "moment_added_to_the_cell_muB": 1.0, "guest's_Hirshfeld_moment_muB": 0.92, "atoms": ["Ti 0.00 0.00 0.00", "P 1.39 -0.95 -1.83", "P 1.14 -0.80 2.08", "P -0.04 2.35 0.90", "P -1.98 -1.02 -1.23", "In -3.69 0.12 0.40", "In -1.30 3.32 -1.09", "In 0.21 -0.05 -3.91", "In 1.35 -3.37 1.79", "P -0.02 2.47 -3.29", "In 2.34 3.34 0.66", "In 3.76 -0.03 -1.85", "P -2.11 -1.04 -3.49", "In -2.22 -3.53 -0.71", "In 3.61 -0.01 2.28", "In 0.21 -0.02 4.40", "In 1.42 -3.47 -2.34", "P -3.71 2.56 -0.54", "P -1.07 -4.18 1.53"]}, "in_the_perfect_crystal": {"nearest_atoms": "4 P at 2.46 Å", "ang_off_its_site": 0.0, "host_atoms_that_moved_over_0.3_bonds": 0, "Lowdin_charge_e": 0.94, "moment_added_to_the_cell_muB": 1.0, "guest's_Hirshfeld_moment_muB": 0.85, "relaxation_volume_from_the_cell's_pressure_ang3": -6.0, "atoms": ["Ti 0.00 0.00 0.00", "P -2.32 -0.83 0.02", "P 0.01 2.46 -0.02", "P 1.14 -0.83 2.02", "P 1.16 -0.80 -2.02", "In 1.20 -3.38 -2.07", "In 3.58 0.00 2.07", "In -3.59 0.00 -2.07", "In -1.19 3.38 2.07", "In 1.20 -3.39 2.09", "In 3.60 0.00 -2.09", "In -2.41 -3.40 0.01", "In -3.60 -0.01 2.08", "In -1.20 3.40 -2.08", "In 2.40 3.40 -0.01", "In 0.00 -0.01 4.16", "In 0.01 0.00 -4.16"]}}, "run_times": ["r²SCAN relaxation of the host alone in the dipole's cell, with a search for lower electronic states, in our DFT code (576 atoms): 54 s on one H200.", "a search of a defect's sites and shapes, with the learned potential PET-MAD, 2 runs (576 atoms): 232 s each on 16 vCPUs (AMD EPYC).", "r²SCAN relaxation of the defect in the dipole's cell, with a search for lower electronic states, in our DFT code, 16 runs (576 atoms): 90 to 284 s each on one H100.", "relaxations with a learned potential, and not DFT, 6 runs (576 atoms): 2 to 8 s each on one shared H100.", "HSE06 single point of the defect in the dipole's cell, with a search for lower electronic states, in our DFT code, 4 runs (576 atoms): 142 to 551 s each on one H100.", "HSE06 single point of the host alone in the dipole's cell, with a search for lower electronic states, in our DFT code (576 atoms): 109 s on one H200.", "r²SCAN relaxation of carriers that the clean core traps, in the dipole's cell, with a search for lower electronic states, in our DFT code, 3 runs (576 atoms): 59 to 450 s each on one H200.", "r²SCAN relaxation of carriers that the clean core traps, in the dipole's cell, with a search for lower electronic states, in our DFT code (576 atoms): 65 s on one H100.", "HSE06 single point of carriers that the clean core traps, in the dipole's cell, with a search for lower electronic states, in our DFT code, 2 runs (576 atoms): 107 to 114 s each on one H200.", "dielectric-dependent r²SCAN hybrid single point of the defect in the dipole's cell, with a search for lower electronic states, in our DFT code (576 atoms): 345 s on one H100.", "dielectric-dependent r²SCAN hybrid single point of the host alone in the dipole's cell, with a search for lower electronic states, in our DFT code (576 atoms): 151 s on one H100.", "r²SCAN relaxation of the host alone in the perfect supercell, with a search for lower electronic states, in our DFT code (576 atoms): 46 s on one H100.", "r²SCAN relaxation of the defect in the perfect supercell, with a search for lower electronic states, in our DFT code, 4 runs (576 atoms): 92 to 191 s each on one H100.", "HSE06 single point of the defect in the perfect supercell, with a search for lower electronic states, in our DFT code, 3 runs (576 atoms): 146 to 676 s each on one H100.", "HSE06 single point of the host alone in the perfect supercell, with a search for lower electronic states, in our DFT code (576 atoms): 111 s on one H200.", "dielectric-dependent r²SCAN hybrid single point of the defect in the perfect supercell, with a search for lower electronic states, in our DFT code (576 atoms): 590 s on one H100.", "dielectric-dependent r²SCAN hybrid single point of the host alone in the perfect supercell, with a search for lower electronic states, in our DFT code (576 atoms): 148 s on one H200."]}